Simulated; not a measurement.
{"formula": "WO3", "space_group": "P2_1/c", "property": "point defect", "of": {"defect": "Fe on W's site", "site": ["W", "4e", 0.0331, 0.0301, 0.2807]}, "method": {"name": "r²SCAN supercell at one k-point, searched from several starting structures in PBEsol, corrected for its size, and set against HSE06's band edges", "program": "VASP 6.6.1, with our DFT code for the band edges and the permittivity, and pydefect 0.10.1 for the correction", "known_error": "Twenty-nine levels of Ti to Cu, nearly all in tetrahedral semiconductors, were 0.2 eV from measured ones on average, but both in gaps of over 3.5 eV were 0.8 too high; formation energies were 0.5 eV off for Schottky and Frenkel pairs, nearly all in halides, and a like calculation of neutral oxygen vacancies was 0.8 eV off."}, "notes": ["The band edges are HSE06's, by our DFT code, 2.9 eV apart. Aligned by the mean electrostatic potential, HSE06's valence-band top lies 0.67 eV below r²SCAN's, and its conduction-band bottom 0.30 eV above r²SCAN's, whose gap is 1.93 eV with the supercell's settings. These values leave out spin–orbit coupling, which narrows the ground state's gap by 0.08 eV. Unless it is said below, a deep level stays put while those edges move, so its depth changes by that edge's shift.", "The remaining notes are on the crystal's structure and ground state.", "The gap in r²SCAN is typically 20 to 30% too narrow, by our tests."], "caution": "Some of these results are doubtful; see the notes after them.", "structure": {"cell": {"a": 7.341, "b": 7.554, "c": 10.603, "beta": 133.12}, "sites": [["W", "4e", 0.0331, 0.0301, 0.2807], ["W", "4e", 0.4688, 0.5255, 0.7168], ["O", "4e", 0.0229, 0.2406, 0.7353], ["O", "4e", 0.2134, 0.0106, 0.9951], ["O", "4e", 0.2238, 0.0355, 0.5055], ["O", "4e", 0.2787, 0.5339, 0.2787], ["O", "4e", 0.2801, 0.5336, 0.7807], ["O", "4e", 0.5026, 0.7405, 0.2206]], "relaxed_in": "r²SCAN", "starting_structure": "a measured one from the Crystallography Open Database"}, "values": {"stable_charges": null, "transition_levels": null, "formation_energy_with_fermi_level_at_valence_band_top_eV": null, "formation_energy_with_fermi_level_in_mid_gap_eV": null}, "ground_state": {"method": "r²SCAN", "program": "our DFT code", "energy_above_hull_meV_per_atom": 0, "magnetic_order": "none"}, "notes_on_the_results": {"notes": ["Charges from +4 to −4 were calculated, in a supercell of 64 atoms whose images lie 10.5 Å apart. There, at one mean-value k-point, away from Γ, VASP relaxed 229 defect structures with PBEsol, and then, with r²SCAN, the best at each charge that the defect held. A relaxation stops, often at its first step in the second functional, once it is predicted to gain under 4 meV more in the first or 8 meV in the second, and that gain is counted. One that runs out of steps may have up to 50 meV left. The size correction (after Kumagai and Oba) uses a static permittivity of 11 to over 200 by axis. Each of two sites of W had its own search through the charges. The numbers here are for the site W1, on which the defect costs least in PBEsol at a charge of −4.", "The defect's levels aren't settled, since at a charge of +3 the whole cell rearranged. Started from the same rearrangement, the perfect supercell gains nothing that matters in PBEsol, so the rearrangement is the defect's own, and reaches too far for this cell.", "The study goes on without counting those runs of the defect, so none of the numbers below is settled. That leaves no calculated state at a charge of +3, though one there may be stable. It may lie far lower, so any formation energy below may be far too high, and any charge beyond those that were calculated is a guess. As the Fermi level rises through the gap, the defect's charge goes from +4 to +1, then −1, then −3. (+4/+1) isn't settled: at a charge of +3, a state that holds its electron may be missing. Whatever that state's energy, the charges +4 and +2 cross 0.80 eV above the valence-band top and 2.10 eV below the conduction-band bottom. The charge of +1 may not be stable at all, since the state at a charge of +3 may lie lower. (+1/−1) lies 1.30 eV above the valence-band top and 1.60 eV below the conduction-band bottom. It takes more than one electron at once (negative U), and there the charge 0 lies 0.12 eV higher. (−1/−3) lies 1.60 eV above the valence-band top and 1.30 eV below the conduction-band bottom. It takes more than one electron at once, but there the charge −2 lies 0.04 eV higher, so near that a negative U isn't shown.", "At a charge of −3, with five unpaired electrons and 83% of the atoms' spin on one Fe, it has 6 O at 1.87 to 2.22 Å, where W had 6 O at 1.76 to 2.17 Å. At a charge of −1, with three unpaired electrons and 68% of the atoms' spin on one Fe, it has 6 O at 1.68 to 2.04 Å, where W had 6 O at 1.76 to 2.17 Å. At a charge of +1, with one unpaired electron and 57% of the atoms' spin on one Fe, it has 6 O at 1.74 to 1.94 Å, where W had 5 O at 1.76 to 2.07 Å, and one O atom has moved 1.1 Å off its site. At a charge of +4, it has 5 O at 1.61 to 1.92 Å, where W had 5 O at 1.76 to 2.07 Å, and lies 0.4 Å off the site, and one O atom has moved 1.4 Å off its site.", "Formation energy, not settled: 3.83 eV with the Fermi level in mid-gap (1.26 eV at the valence-band top and −0.22 eV at the conduction-band bottom), under the conditions of growth that favour the defect most, with chemical potentials, counted from the elements at 0 K, of −2.57 eV for Fe and −5.95 eV for W, in equilibrium with O₂ gas at 1000 K and 1 bar and solid Fe₂O₃ from the Materials Project. Where the energy is below zero, the defect would form until it had moved the Fermi level.", "At a charge of −3 the defect can capture a hole from the valence-band top, which frees 1.56 eV. Its luminescence isn't settled, since its levels aren't, so these numbers are only for information. The atoms then move, by 4.4 amu^½ Å in mass-weighted distance, and give 0.75 eV to phonons, so the emission peaks at 0.81 eV. Of that relaxation, 0.08 eV is the correction for the cell's size, mostly for the ions' polarisation beyond it. The motion and its forces are only those within the cell. By the forces that set off that motion, the phonons' mean energy is 60 meV, and so the Huang–Rhys factor is 13. That makes the band 0.50 eV wide at half its height in the cold, and 0.55 eV at 300 K. The two states' parabolas cross 0.22 eV up, which is the classical barrier to capture without light. Any error in HSE06's gap passes into these energies. This capture is at the level (−2/−3), 1.56 eV above the valence-band top and 1.34 eV below the conduction-band bottom. That isn't among the levels above, since the state at a charge of −2 misses being stable by 0.04 eV where it comes nearest. In that state, with four unpaired electrons and 81% of the atoms' spin on one Fe, it has 6 O at 1.70 to 2.12 Å, where W had 6 O at 1.76 to 2.17 Å.", "At a charge of +3 at least one starting structure didn't settle, or rearranged the whole cell, and is left out. Where Fe has a partly filled d or f shell, its levels are less sure, since r²SCAN misplaces such a shell.", "The levels on the other site are only for information, and are from r²SCAN's energies, counted from HSE06's valence-band top. On W2 it costs as much in mid-gap, and has (+4/+1) at 0.46 eV; (+1/−1) at 1.32 eV; (−1/−3) at 1.59 eV.", "These further numbers aren't settled. A state at a charge of +3 isn't counted, since some of the charge is in a band. If it is counted, then by r²SCAN's own states, at +4, +3, +2, +1, 0, −1, −2, −3 and −4, (+4/+3) lies 0.32 eV above the valence-band top, and (+3/+1) lies 0.55 eV above the valence-band top. A carrier in a wide orbital is counted from its band edge there, and moves with it from r²SCAN to HSE06. The energy of so spread a hole depends on the cell. At its one k-point, the perfect crystal's highest filled level lies 0.12 eV below the valence-band top.", "No charge more positive than +4 was calculated, though it may reach one, so a level may be missing, and the formation energy too high. Only the nearest neighbours are listed, so longer bonds may be left out. An element's sites are numbered in the order in which the structure lists them."]}, "run_times": {"this_property": ["Our DFT code, HSE06 single point with band energies (32 atoms, 3×3×3 k-mesh, bands at 6 k-points): 4.5 min on 16 vCPUs (AMD EPYC).", "Our DFT code, r²SCAN single point with band energies (32 atoms, 54 k-points, bands at 4 k-points): 7 s on 16 vCPUs (AMD EPYC).", "Our DFT code, r²SCAN DFPT Γ-point phonons, permittivity and Born charges with their ground state (32 atoms, 36 k-points, 36-point k-mesh for the density and further k-points of its own for the field's response): 10 s on one H100 GPU.", "Our DFT code, r²SCAN DFPT Γ-point phonons with their ground state (32 atoms, 128 k-points): 2.9 min on 16 vCPUs (AMD EPYC).", "pydefect, finite-size charge corrections, 209 runs: 2 to 5 s each on 4 vCPUs, summing to 9.6 min.", "Its runs, timed or not, include those on the perfect crystal, and any on an element, but not those behind its hull of competing phases."]}}